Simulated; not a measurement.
{"formula": "Li2CoAgH6", "space_group": "P-3m1", "property": "refractive index and optical absorption", "method": {"name": "r²SCAN by independent particles, moved to HSE06's gap, without excitons, local fields, phonons or spin–orbit coupling", "program": "dft", "known_error": "In our tests on 54 crystals with direct gaps over 1.2 eV, it missed the refractive index measured below the gap by 3% on average, while Abbe numbers were about a quarter too high, and absorption near the edge was often only half the measured."}, "notes": ["The onsets share the error of HSE06's gap. In our tests on eight compounds of Cr, Fe, Co or Ni without moments, HSE06's gap was always wider than the measured one, by 0.5 to 2.3 eV, about as much as it lay above plain r²SCAN's.", "Coordinates of k are in the reciprocal axes of the conventional cell.", "The remaining notes are on the crystal's structure and ground state.", "The gap in r²SCAN is typically 20 to 30% too narrow, by our tests.", "r²SCAN puts the magnetic metals Cr, Fe and Co too low in energy beside many of their compounds, so this crystal's energy above the hull may be too high."], "caution": "Some of these results are doubtful; see the notes after them.", "structure": {"cell": {"a": 4.585, "c": 5.117}, "sites": [["Li", "2d", "1/3", "2/3", 0.1074], ["Co", "1a", 0, 0, 0], ["Ag", "1b", 0, 0, 0.5], ["H", "6i", 0.1585, 0.8415, 0.8301]], "relaxed_in": "r²SCAN", "starting_structure": "a calculated one from the Alexandria database"}, "values": {"refractive_index_at_long_wavelengths": 2.04, "electronic_permittivity": 4.16, "refractive_index_at_589_nm": 2.12, "refractive_index_at_589_nm_by_polarisation": {"across c": 2.03, "along c": 2.3}, "birefringence_at_long_wavelengths": 0.232, "birefringence_at_589_nm": 0.274, "abbe_number": null, "onset_of_direct_absorption_at_1_per_μm_eV": 3.31, "onset_above_band_gap_eV": 0.87, "onset_of_direct_absorption_at_10_per_μm_eV": 4.35, "direct_absorption_at_589_nm_per_μm": 0, "efficiency_of_an_ideal_solar_cell_0.5_μm_thick_by_direct_absorption_percent": 1.6}, "ground_state": {"method": "r²SCAN", "program": "dft", "energy_above_hull_meV_per_atom": 60, "magnetic_order": "none"}, "notes_on_the_results": {"notes": ["Every transition is moved up by 0.99 eV, which makes the least direct gap 3.22 eV, as in HSE06. The band gap in HSE06 is 2.44 eV, and without phonons nothing is absorbed between the two.", "The transition across r²SCAN's least direct gap, at a point near k = (0, 0.48, 0.44), is weak: its Kane energy 2|p|²/m is 0.08 eV, as a mean over polarisations (0.12 across c and 0.00 along c). The first transition at that point whose mean Kane energy is 1 eV or more lies 1.16 eV higher.", "Some polarisation reaches 1 per μm at 3.26 eV, and at 3.43 eV all of them do, a spread of 0.17 eV. By axis, it is first reached at 3.26 eV across c and 3.43 eV along c.", "Up to 10 eV, the mean ε₂, smoothed by 0.1 eV, has peaks of 5.9 at 5.6 eV, 4.9 at 7.0 eV and 4.9 at 7.5 eV.", "The mean index rises by 0.0673 from 656 to 486 nm, for an Abbe number of 16.7, which doesn't count, since with phonons the crystal would absorb some of that light across its indirect gap.", "Sunlight (AM1.5G) offers 7.0 mA/cm² above the band gap of 2.44 eV, of which a film 500 nm thick on a mirror, with no reflection at its front, absorbs 0.8 by direct transitions. With only the radiative loss of a perfect absorber with that gap, a film's efficiency would be 1.6%. With so indirect a gap a real film also absorbs with a phonon's help, as silicon does, and could be far more efficient.", "Spin–orbit coupling, which is left out, narrows the band gap by 0.06 eV, and may move the onsets by as much.", "If this gap lies between the filled and the empty d levels of Co, HSE06 may overstate it, since in pyrite it sets such levels over 1 eV farther apart than GW does (Zhang and Jiang, 2021, Front. Chem. 9, 747972). The onsets would then be too high, and the index too low."]}, "run_times": {"this_property": ["HSE06 single point with band energies (10 atoms, 5×5×5 k-mesh, bands at 5 k-points): 16 s on 16 vCPUs (Intel Xeon).", "r²SCAN single point with independent-particle optics (10 atoms, 180 k-points, 54 bands, k·p interpolation between the k-points): 39 s on 4 vCPUs (Intel Xeon).", "r²SCAN single point with independent-particle optics (10 atoms, 180 k-points, 1 k-point for the optics, 19 empty bands): 8 s on 4 vCPUs (Intel Xeon).", "Together these used 7.4 vCPU-minutes."]}}